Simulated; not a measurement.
{"formula": "PtSbTe4", "space_group": "P2/m", "property": "Bader charges", "method": {"name": "r²SCAN+rVV10, with Bader's analysis of the density", "program": "our DFT code", "known_error": "In our tests on over 100 crystals, our DFT code's and VASP's mean charges of an element differed by 0.01 e in the median, and by about 0.3 e at most, in perchlorates, where our DFT code's match a calculation with all the electrons."}, "notes": ["Sites are numbered by element in the order of the structure's list, and are given only where an element's atoms differ by 0.05 e or more.", "A Bader charge is not an oxidation state: in a salt it's usually smaller, and in an alloy it also counts how the atoms share the space.", "Our own script averages the atoms' charges, and gives any maximum of the density on a bond between two like atoms of a non-metal or metalloid to those atoms.", "Electrons between the atoms, as in an electride, count as an atom's unless the density has a maximum there.", "The values leave out spin–orbit coupling."], "values": {"mean_charges_e": {"Pt": -0.4, "Sb": 0.55, "Te": -0.04}, "charges_of_unlike_sites_e": {"Te1": -0.17, "Te2": 0.1}, "mean_basin_volumes_Å3": {"Pt": 21.3, "Sb": 24.4, "Te": 31.1}}, "structure": {"cell": {"a": 5.769, "b": 4.106, "c": 7.177, "beta": 90.77}, "sites": [["Pt", "1a", 0, 0, 0], ["Sb", "1f", 0, 0.5, 0.5], ["Te", "2m", 0.2904, 0, 0.3076], ["Te", "2n", 0.2565, 0.5, 0.8644]], "relaxed_in": "r²SCAN+rVV10", "starting_structure": "a calculated one from the Alexandria database"}, "ground_state": {"method": "r²SCAN+rVV10", "program": "our DFT code", "energy_above_hull_meV_per_atom": 59, "magnetic_order": "none"}, "run_times": {"this_property": ["Our DFT code, r²SCAN+rVV10 single point with Bader charges (6 atoms, 540 k-points): 12 s on 16 vCPUs (AMD EPYC)."]}}